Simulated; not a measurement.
{"material": "amorphous In₀.₇La₀.₃O₁.₅ on 4H-SiC", "family": "amorphous insulators on GaN and silicon carbide", "design": {"channel": "4H-SiC", "host": "In", "guest": "La", "share": 0.3, "nitrogen": 0}, "what": "one periodic stack of amorphous In₀.₇La₀.₃O₁.₅ and 4H-SiC(0001), with two interfaces", "formula": "In28La12C120H24O72Si120", "method": "Quenched from the melt with the learned potential PET-MAD, and partly relaxed in r²SCAN with the channel's inner planes held. The barriers use this stack's line-up, HSE06 edges for the channel, and dielectric-dependent PBE0 edges for the vibrating glass. The channel is two mirrored halves, whose backs are capped with hydrogen and face each other across a gap.", "check_against_measurements": {"summary": "Barriers for holes were compared with 18 photoemission values from three groups, mostly of simple oxides on GaN. A change of insulator within one group's values was 0.63 eV off, against 1.03 eV for predicting no change, but among the metal oxides alone it was hardly better than predicting no change. Barriers for electrons failed the same check (1.6 eV off, no better than no change), and oxynitrides, the interface's own dipole and the other properties are unchecked.", "properties": {"barrier for holes": {"bar": "missed, with an error in a change of 0.63 eV, where 0.5 was allowed and predicting no change gives 1.03", "least_change_taken_as_resolved": "0.65 eV"}}, "failed": {"barrier for electrons": "an error in a change of 1.63 eV, against a bar of 0.50 and 1.60 for predicting no change"}}, "known_limit": "Against 12 measured cases on GaN and SiC, ten of this method's conduction edges were within about 0.8 eV, as often high as low. MgO's was about 3 eV too low, and that of an oxide of Al and Ti 1.5 eV too high. So a change in the barrier for electrons between insulators was no better than predicting none.", "caveats": ["By our own rule, a cell is partly crystallised if its cations' strongest Bragg peak is over half a perfect crystal's. Glassy ones have 0.15 to 0.4 of it, and some lie between.", "The hybrid's gaps of these glasses can miss those of real films by about 2 eV either way. Silica's is 9.9 eV against a measured 8.9 (Afanas'ev and Stesmans, 2000), and MgO's barriers on GaN are 2.3 eV for holes and 0.1 for electrons, against a measured 1.2 and 2.8 (Supardan and colleagues, 2019)."], "quench_ps": 13.8, "partly_crystallised": false, "strongest_bragg_peak_of_the_cations": 0.365, "barriers_ev": {"electrons": -1.45, "holes": 1.636}, "r2scan_gap_at_one_k_point_ev": 0.013, "largest_force_left_ev_angstrom": 0.594, "structure_from_learned_potential": {"lattice_angstrom": [[9.228, 5.328, 0.0], [-9.228, 5.328, 0.0], [0.0, 0.0, 45.916]], "sites_fractional": [["Si", 0.9941, 0.4963, 0.5978], ["Si", 0.1635, 0.8353, 0.5973], ["Si", 0.9946, 0.0001, 0.599], ["Si", 0.1692, 0.3374, 0.598], ["Si", 0.3295, 0.6694, 0.5987], ["Si", 0.3271, 0.1657, 0.596], ["Si", 0.5005, 0.5052, 0.5971], ["Si", 0.6637, 0.8367, 0.5978], ["Si", 0.4947, 0.0031, 0.5966], ["Si", 0.6624, 0.334, 0.596], ["Si", 0.8342, 0.6663, 0.5969], ["Si", 0.8286, 0.1674, 0.5976], ["C", 0.1616, 0.6657, 0.5842], ["C", 0.3286, 0.0006, 0.5824], ["C", 0.1618, 0.1673, 0.5835], ["C", 0.3335, 0.5044, 0.5837], ["C", 0.4961, 0.8348, 0.5837], ["C", 0.4963, 0.3349, 0.5833], ["C", 0.6672, 0.67, 0.5835], ["C", 0.8302, 0.0019, 0.5837], ["C", 0.6642, 0.1685, 0.5829], ["C", 0.8307, 0.4983, 0.5827], ["C", 0.9979, 0.8356, 0.5834], ["C", 0.9989, 0.333, 0.5839], ["Si", 0.1657, 0.6663, 0.5428], ["Si", 0.3322, 0.9998, 0.5419], ["Si", 0.1652, 0.1664, 0.5425], ["Si", 0.3333, 0.501, 0.5426], ["Si", 0.4992, 0.8332, 0.5426], ["Si", 0.4993, 0.3337, 0.5421], ["Si", 0.6668, 0.6675, 0.5425], ["Si", 0.833, 0.0003, 0.5426], ["Si", 0.6665, 0.1669, 0.5421], ["Si", 0.8332, 0.4997, 0.542], ["Si", 0.9997, 0.8342, 0.5425], ["Si", 0.9999, 0.3331, 0.5426], ["C", 0.1667, 0.5, 0.5284], ["C", 0.3333, 0.8333, 0.5284], ["C", 0.1667, 1.0, 0.5284], ["C", 0.3333, 0.3333, 0.5284], ["C", 0.5, 0.6667, 0.5284], ["C", 0.5, 0.1667, 0.5284], ["C", 0.6667, 0.5, 0.5284], ["C", 0.8333, 0.8333, 0.5284], ["C", 0.6667, 1.0, 0.5284], ["C", 0.8333, 0.3333, 0.5284], ["C", 0.0, 0.6667, 0.5284], ["C", 0.0, 0.1667, 0.5284], ["Si", 0.1667, 0.5, 0.4872], ["Si", 0.3333, 0.8333, 0.4872], ["Si", 0.1667, 1.0, 0.4872], ["Si", 0.3333, 0.3333, 0.4872], ["Si", 0.5, 0.6667, 0.4872], ["Si", 0.5, 0.1667, 0.4872], ["Si", 0.6667, 0.5, 0.4872], ["Si", 0.8333, 0.8333, 0.4872], ["Si", 0.6667, 1.0, 0.4872], ["Si", 0.8333, 0.3333, 0.4872], ["Si", 0.0, 0.6667, 0.4872], ["Si", 0.0, 0.1667, 0.4872], ["C", 0.1667, 0.6667, 0.4734], ["C", 0.3333, 0.0, 0.4734], ["C", 0.1667, 0.1667, 0.4734], ["C", 0.3333, 0.5, 0.4734], ["C", 0.5, 0.8333, 0.4734], ["C", 0.5, 0.3333, 0.4734], ["C", 0.6667, 0.6667, 0.4734], ["C", 0.8333, 0.0, 0.4734], ["C", 0.6667, 0.1667, 0.4734], ["C", 0.8333, 0.5, 0.4734], ["C", 0.0, 0.8333, 0.4734], ["C", 0.0, 0.3333, 0.4734], ["Si", 0.1667, 0.6667, 0.4323], ["Si", 0.3333, 0.0, 0.4323], ["Si", 0.1667, 0.1667, 0.4323], ["Si", 0.3333, 0.5, 0.4323], ["Si", 0.5, 0.8333, 0.4323], ["Si", 0.5, 0.3333, 0.4323], ["Si", 0.6667, 0.6667, 0.4323], ["Si", 0.8333, 0.0, 0.4323], ["Si", 0.6667, 0.1667, 0.4323], ["Si", 0.8333, 0.5, 0.4323], ["Si", 0.0, 0.8333, 0.4323], ["Si", 0.0, 0.3333, 0.4323], ["C", 1.0, 0.5, 0.4187], ["C", 0.1667, 0.8333, 0.4187], ["C", 0.0, 0.0, 0.4187], ["C", 0.1667, 0.3333, 0.4187], ["C", 0.3333, 0.6667, 0.4187], ["C", 0.3333, 0.1667, 0.4187], ["C", 0.5, 0.5, 0.4187], ["C", 0.6667, 0.8333, 0.4187], ["C", 0.5, 1.0, 0.4187], ["C", 0.6667, 0.3333, 0.4187], ["C", 0.8333, 0.6667, 0.4187], ["C", 0.8333, 0.1667, 0.4187], ["Si", 1.0, 0.5, 0.3775], ["Si", 0.1667, 0.8333, 0.3775], ["Si", 0.0, 0.0, 0.3775], ["Si", 0.1667, 0.3333, 0.3775], ["Si", 0.3333, 0.6667, 0.3775], ["Si", 0.3333, 0.1667, 0.3775], ["Si", 0.5, 0.5, 0.3775], ["Si", 0.6667, 0.8333, 0.3775], ["Si", 0.5, 1.0, 0.3775], ["Si", 0.6667, 0.3333, 0.3775], ["Si", 0.8333, 0.6667, 0.3775], ["Si", 0.8333, 0.1667, 0.3775], ["C", 0.1667, 0.6667, 0.3638], ["C", 0.3333, 0.0, 0.3638], ["C", 0.1667, 0.1667, 0.3638], ["C", 0.3333, 0.5, 0.3638], ["C", 0.5, 0.8333, 0.3638], ["C", 0.5, 0.3333, 0.3638], ["C", 0.6667, 0.6667, 0.3638], ["C", 0.8333, 0.0, 0.3638], ["C", 0.6667, 0.1667, 0.3638], ["C", 0.8333, 0.5, 0.3638], ["C", 0.0, 0.8333, 0.3638], ["C", 0.0, 0.3333, 0.3638], ["H", 0.1667, 0.6667, 0.3405], ["H", 0.3333, 0.0, 0.3405], ["H", 0.1667, 0.1667, 0.3405], ["H", 0.3333, 0.5, 0.3405], ["H", 0.5, 0.8333, 0.3405], ["H", 0.5, 0.3333, 0.3405], ["H", 0.6667, 0.6667, 0.3405], ["H", 0.8333, 0.0, 0.3405], ["H", 0.6667, 0.1667, 0.3405], ["H", 0.8333, 0.5, 0.3405], ["H", 0.0, 0.8333, 0.3405], ["H", 0.0, 0.3333, 0.3405], ["Si", 0.0021, 0.4997, 0.9995], ["Si", 0.1677, 0.835, 0.0009], ["Si", 0.0036, 0.0022, 0.9994], ["Si", 0.1712, 0.3351, 0.9991], ["Si", 0.3358, 0.669, 0.9987], ["Si", 0.3353, 0.1636, 0.0001], ["Si", 0.5007, 0.5013, 0.9988], ["Si", 0.673, 0.8404, 0.0001], ["Si", 0.502, 0.0031, 0.999], ["Si", 0.669, 0.339, 0.0009], ["Si", 0.834, 0.6704, 0.9995], ["Si", 0.8346, 0.1674, 0.9986], ["C", 0.1687, 0.6672, 0.0135], ["C", 0.3354, 0.9994, 0.0144], ["C", 0.1701, 0.1684, 0.0136], ["C", 0.3356, 0.5027, 0.0135], ["C", 0.5024, 0.836, 0.0131], ["C", 0.4994, 0.3352, 0.0138], ["C", 0.6664, 0.6683, 0.0132], ["C", 0.8374, 0.0038, 0.014], ["C", 0.6685, 0.169, 0.0135], ["C", 0.8376, 0.5045, 0.014], ["C", 0.0012, 0.8352, 0.0142], ["C", 0.0023, 0.3335, 0.013], ["Si", 0.167, 0.6664, 0.0545], ["Si", 0.3338, 0.9999, 0.0549], ["Si", 0.1672, 0.1671, 0.0544], ["Si", 0.3338, 0.5005, 0.0543], ["Si", 0.5002, 0.8337, 0.0542], ["Si", 0.4995, 0.3339, 0.0546], ["Si", 0.6663, 0.6666, 0.0543], ["Si", 0.8341, 0.0009, 0.0546], ["Si", 0.667, 0.1667, 0.0543], ["Si", 0.8345, 0.5011, 0.0546], ["Si", 1.0, 0.8336, 0.0547], ["Si", 0.0003, 0.3331, 0.0542], ["C", 0.1667, 0.5, 0.0684], ["C", 0.3333, 0.8333, 0.0684], ["C", 0.1667, 1.0, 0.0684], ["C", 0.3333, 0.3333, 0.0684], ["C", 0.5, 0.6667, 0.0684], ["C", 0.5, 0.1667, 0.0684], ["C", 0.6667, 0.5, 0.0684], ["C", 0.8333, 0.8333, 0.0684], ["C", 0.6667, 1.0, 0.0684], ["C", 0.8333, 0.3333, 0.0684], ["C", 0.0, 0.6667, 0.0684], ["C", 0.0, 0.1667, 0.0684], ["Si", 0.1667, 0.5, 0.1097], ["Si", 0.3333, 0.8333, 0.1097], ["Si", 0.1667, 1.0, 0.1097], ["Si", 0.3333, 0.3333, 0.1097], ["Si", 0.5, 0.6667, 0.1097], ["Si", 0.5, 0.1667, 0.1097], ["Si", 0.6667, 0.5, 0.1097], ["Si", 0.8333, 0.8333, 0.1097], ["Si", 0.6667, 1.0, 0.1097], ["Si", 0.8333, 0.3333, 0.1097], ["Si", 0.0, 0.6667, 0.1097], ["Si", 0.0, 0.1667, 0.1097], ["C", 0.1667, 0.6667, 0.1234], ["C", 0.3333, 0.0, 0.1234], ["C", 0.1667, 0.1667, 0.1234], ["C", 0.3333, 0.5, 0.1234], ["C", 0.5, 0.8333, 0.1234], ["C", 0.5, 0.3333, 0.1234], ["C", 0.6667, 0.6667, 0.1234], ["C", 0.8333, 0.0, 0.1234], ["C", 0.6667, 0.1667, 0.1234], ["C", 0.8333, 0.5, 0.1234], ["C", 0.0, 0.8333, 0.1234], ["C", 0.0, 0.3333, 0.1234], ["Si", 0.1667, 0.6667, 0.1645], ["Si", 0.3333, 0.0, 0.1645], ["Si", 0.1667, 0.1667, 0.1645], ["Si", 0.3333, 0.5, 0.1645], ["Si", 0.5, 0.8333, 0.1645], ["Si", 0.5, 0.3333, 0.1645], ["Si", 0.6667, 0.6667, 0.1645], ["Si", 0.8333, 0.0, 0.1645], ["Si", 0.6667, 0.1667, 0.1645], ["Si", 0.8333, 0.5, 0.1645], ["Si", 0.0, 0.8333, 0.1645], ["Si", 0.0, 0.3333, 0.1645], ["C", 1.0, 0.5, 0.1781], ["C", 0.1667, 0.8333, 0.1781], ["C", 0.0, 0.0, 0.1781], ["C", 0.1667, 0.3333, 0.1781], ["C", 0.3333, 0.6667, 0.1781], ["C", 0.3333, 0.1667, 0.1781], ["C", 0.5, 0.5, 0.1781], ["C", 0.6667, 0.8333, 0.1781], ["C", 0.5, 1.0, 0.1781], ["C", 0.6667, 0.3333, 0.1781], ["C", 0.8333, 0.6667, 0.1781], ["C", 0.8333, 0.1667, 0.1781], ["Si", 1.0, 0.5, 0.2193], ["Si", 0.1667, 0.8333, 0.2193], ["Si", 0.0, 0.0, 0.2193], ["Si", 0.1667, 0.3333, 0.2193], ["Si", 0.3333, 0.6667, 0.2193], ["Si", 0.3333, 0.1667, 0.2193], ["Si", 0.5, 0.5, 0.2193], ["Si", 0.6667, 0.8333, 0.2193], ["Si", 0.5, 1.0, 0.2193], ["Si", 0.6667, 0.3333, 0.2193], ["Si", 0.8333, 0.6667, 0.2193], ["Si", 0.8333, 0.1667, 0.2193], ["C", 0.1667, 0.6667, 0.2331], ["C", 0.3333, 0.0, 0.2331], ["C", 0.1667, 0.1667, 0.2331], ["C", 0.3333, 0.5, 0.2331], ["C", 0.5, 0.8333, 0.2331], ["C", 0.5, 0.3333, 0.2331], ["C", 0.6667, 0.6667, 0.2331], ["C", 0.8333, 0.0, 0.2331], ["C", 0.6667, 0.1667, 0.2331], ["C", 0.8333, 0.5, 0.2331], ["C", 0.0, 0.8333, 0.2331], ["C", 0.0, 0.3333, 0.2331], ["H", 0.1667, 0.6667, 0.2564], ["H", 0.3333, 0.0, 0.2564], ["H", 0.1667, 0.1667, 0.2564], ["H", 0.3333, 0.5, 0.2564], ["H", 0.5, 0.8333, 0.2564], ["H", 0.5, 0.3333, 0.2564], ["H", 0.6667, 0.6667, 0.2564], ["H", 0.8333, 0.0, 0.2564], ["H", 0.6667, 0.1667, 0.2564], ["H", 0.8333, 0.5, 0.2564], ["H", 0.0, 0.8333, 0.2564], ["H", 0.0, 0.3333, 0.2564], ["In", 0.0612, 0.273, 0.8453], ["O", 0.8414, 0.6573, 0.6318], ["O", 0.9815, 0.6423, 0.8515], ["O", 0.1655, 0.8378, 0.6326], ["O", 0.5161, 0.9992, 0.9021], ["In", 0.5269, 0.6961, 0.7301], ["In", 0.868, 0.2814, 0.7965], ["O", 0.1638, 0.8343, 0.9655], ["O", 0.5863, 0.3439, 0.8069], ["O", 0.3497, 0.4977, 0.7469], ["O", 0.6987, 0.385, 0.8604], ["O", 0.9766, 0.9202, 0.8787], ["In", 0.1333, 0.8223, 0.8761], ["O", 0.0806, 0.3192, 0.7968], ["O", 0.5495, 0.9121, 0.7328], ["La", 0.6851, 0.2306, 0.9309], ["La", 0.3282, 0.2535, 0.7248], ["O", 0.1588, 0.695, 0.7383], ["O", 0.1505, 0.4638, 0.6902], ["O", 0.1539, 0.1069, 0.69], ["O", 0.2425, 0.0105, 0.9015], ["O", 0.3416, 0.6294, 0.8098], ["La", 0.8939, 0.0328, 0.9273], ["La", 0.572, 0.9518, 0.669], ["O", 0.973, 0.5169, 0.7989], ["In", 0.8018, 0.3386, 0.6611], ["O", 0.4359, 0.4314, 0.6891], ["O", 0.6541, 0.3364, 0.6322], ["O", 0.6857, 0.8545, 0.9647], ["O", 0.3223, 0.6708, 0.6343], ["O", 0.782, 0.2742, 0.7556], ["In", 0.9028, 0.4273, 0.8745], ["In", 0.5751, 0.2225, 0.7703], ["In", 0.8009, 0.8189, 0.7758], ["O", 0.7404, 0.722, 0.7267], ["In", 0.8051, 0.8608, 0.8495], ["O", 0.3157, 0.8641, 0.6853], ["In", 0.167, 0.635, 0.8291], ["O", 0.0105, 0.8125, 0.6863], ["O", 0.8204, 0.1721, 0.6334], ["In", 0.3292, 0.9372, 0.9334], ["O", 0.815, 0.6236, 0.7755], ["In", 0.9842, 0.9431, 0.7151], ["O", 0.3383, 0.1477, 0.965], ["O", 0.1949, 0.8191, 0.8018], ["In", 0.0395, 0.7184, 0.7714], ["O", 0.8324, 0.679, 0.9644], ["O", 0.8407, 0.5186, 0.9103], ["In", 0.4846, 0.3239, 0.6577], ["In", 0.0421, 0.1171, 0.7801], ["In", 0.7813, 0.0901, 0.7311], ["O", 0.5016, 0.0093, 0.9635], ["In", 0.2897, 0.0383, 0.8], ["O", 0.6791, 0.8079, 0.9026], ["In", 0.3438, 0.5298, 0.6629], ["O", 0.3131, 0.1004, 0.8434], ["O", 0.8091, 0.032, 0.7737], ["O", 0.0068, 0.4989, 0.964], ["O", 0.3219, 0.1659, 0.6317], ["O", 0.8299, 0.1632, 0.9634], ["In", 0.1796, 0.1297, 0.8739], ["O", 0.1838, 0.3404, 0.9638], ["In", 0.7856, 0.5274, 0.8211], ["La", 0.6513, 0.5415, 0.8911], ["In", 0.3475, 0.8968, 0.7288], ["O", 0.6623, 0.8408, 0.6332], ["In", 0.7461, 0.5287, 0.7301], ["O", 0.0269, 0.9169, 0.7579], ["La", 0.0923, 0.6581, 0.6712], ["O", 0.4958, 0.5023, 0.9625], ["O", 0.9018, 0.2773, 0.906], ["O", 0.5007, 0.321, 0.9081], ["La", 0.7574, 0.74, 0.6662], ["O", 0.5549, 0.3846, 0.748], ["O", 0.4386, 0.1605, 0.6881], ["O", 0.3963, 0.6011, 0.9039], ["O", 0.1823, 0.3478, 0.6335], ["O", 0.163, 0.7197, 0.9136], ["O", 0.8418, 0.2418, 0.8401], ["O", 0.505, 0.5087, 0.6331], ["La", 0.149, 0.4651, 0.9228], ["O", 0.9878, 0.0019, 0.6343], ["La", 0.1164, 0.4469, 0.7396], ["O", 0.98, 0.4824, 0.6337], ["In", 0.2407, 0.0011, 0.6645], ["O", 0.4892, 0.0146, 0.6313], ["O", 0.0367, 0.1946, 0.7352], ["In", 0.9843, 0.6592, 0.9414], ["O", 0.3179, 0.8158, 0.8565], ["O", 0.6251, 0.8952, 0.8442], ["O", 0.2689, 0.2123, 0.784], ["O", 0.6825, 0.6364, 0.8394], ["O", 0.5099, 0.7147, 0.6858], ["In", 0.5276, 0.6966, 0.9402], ["In", 0.5085, 0.8442, 0.8044], ["O", 0.579, 0.725, 0.7776], ["La", 0.0066, 0.1873, 0.6673], ["O", 0.9342, 0.9341, 0.8119], ["In", 0.3419, 0.2979, 0.9374], ["O", 0.8209, 0.9683, 0.6961], ["O", 0.1159, 0.477, 0.8635], ["O", 0.8291, 0.5023, 0.692], ["O", 0.1656, 0.2443, 0.9102], ["O", 0.7838, 0.1908, 0.6913], ["O", 0.6703, 0.3539, 0.9665], ["In", 0.4841, 0.8043, 0.881], ["O", 0.005, 0.0058, 0.9645], ["La", 0.5383, 0.1334, 0.8542], ["La", 0.43, 0.4699, 0.7946], ["O", 0.3407, 0.6705, 0.9631], ["O", 0.5122, 0.0438, 0.8031], ["O", 0.369, 0.0651, 0.7537]]}, "structure_after_r2scan": {"lattice_angstrom": [[9.228, 5.328, 0.0], [-9.228, 5.328, 0.0], [0.0, 0.0, 45.916]], "sites_fractional": [["Si", 0.9962, 0.4963, 0.5977], ["Si", 0.1658, 0.835, 0.5974], ["Si", 0.9987, 0.9996, 0.5983], ["Si", 0.1691, 0.3362, 0.5975], ["Si", 0.3317, 0.668, 0.5987], ["Si", 0.3333, 0.1699, 0.5967], ["Si", 0.5043, 0.5038, 0.5978], ["Si", 0.6669, 0.8349, 0.5976], ["Si", 0.4976, 0.0016, 0.5973], ["Si", 0.6653, 0.3322, 0.5955], ["Si", 0.8375, 0.6664, 0.5965], ["Si", 0.8326, 0.1658, 0.5979], ["C", 0.1635, 0.6651, 0.5842], ["C", 0.3313, 0.001, 0.5831], ["C", 0.1649, 0.1668, 0.5835], ["C", 0.3356, 0.5026, 0.5839], ["C", 0.4979, 0.8333, 0.5839], ["C", 0.4995, 0.3353, 0.5829], ["C", 0.6686, 0.6682, 0.5835], ["C", 0.8321, 0.9998, 0.5834], ["C", 0.6658, 0.1652, 0.583], ["C", 0.8323, 0.4975, 0.5824], ["C", 0.0005, 0.8345, 0.5829], ["C", 0.9994, 0.3319, 0.5836], ["Si", 0.1663, 0.6666, 0.5427], ["Si", 0.3331, 0.0004, 0.5423], ["Si", 0.1664, 0.1668, 0.5425], ["Si", 0.3344, 0.5011, 0.5427], ["Si", 0.4999, 0.8335, 0.5427], ["Si", 0.5001, 0.3343, 0.5421], ["Si", 0.6673, 0.6673, 0.5425], ["Si", 0.8337, 0.0005, 0.5425], ["Si", 0.6671, 0.1664, 0.5422], ["Si", 0.8339, 0.4999, 0.5419], ["Si", 0.0007, 0.8344, 0.5423], ["Si", 0.0001, 0.3332, 0.5425], ["C", 0.1667, 0.5, 0.5284], ["C", 0.3333, 0.8333, 0.5284], ["C", 0.1667, 1.0, 0.5284], ["C", 0.3333, 0.3333, 0.5284], ["C", 0.5, 0.6667, 0.5284], ["C", 0.5, 0.1667, 0.5284], ["C", 0.6667, 0.5, 0.5284], ["C", 0.8333, 0.8333, 0.5284], ["C", 0.6667, 1.0, 0.5284], ["C", 0.8333, 0.3333, 0.5284], ["C", 0.0, 0.6667, 0.5284], ["C", 0.0, 0.1667, 0.5284], ["Si", 0.1667, 0.5, 0.4872], ["Si", 0.3333, 0.8333, 0.4872], ["Si", 0.1667, 1.0, 0.4872], ["Si", 0.3333, 0.3333, 0.4872], ["Si", 0.5, 0.6667, 0.4872], ["Si", 0.5, 0.1667, 0.4872], ["Si", 0.6667, 0.5, 0.4872], ["Si", 0.8333, 0.8333, 0.4872], ["Si", 0.6667, 1.0, 0.4872], ["Si", 0.8333, 0.3333, 0.4872], ["Si", 0.0, 0.6667, 0.4872], ["Si", 0.0, 0.1667, 0.4872], ["C", 0.1667, 0.6667, 0.4734], ["C", 0.3333, 0.0, 0.4734], ["C", 0.1667, 0.1667, 0.4734], ["C", 0.3333, 0.5, 0.4734], ["C", 0.5, 0.8333, 0.4734], ["C", 0.5, 0.3333, 0.4734], ["C", 0.6667, 0.6667, 0.4734], ["C", 0.8333, 0.0, 0.4734], ["C", 0.6667, 0.1667, 0.4734], ["C", 0.8333, 0.5, 0.4734], ["C", 0.0, 0.8333, 0.4734], ["C", 0.0, 0.3333, 0.4734], ["Si", 0.1667, 0.6667, 0.4323], ["Si", 0.3333, 0.0, 0.4323], ["Si", 0.1667, 0.1667, 0.4323], ["Si", 0.3333, 0.5, 0.4323], ["Si", 0.5, 0.8333, 0.4323], ["Si", 0.5, 0.3333, 0.4323], ["Si", 0.6667, 0.6667, 0.4323], ["Si", 0.8333, 0.0, 0.4323], ["Si", 0.6667, 0.1667, 0.4323], ["Si", 0.8333, 0.5, 0.4323], ["Si", 0.0, 0.8333, 0.4323], ["Si", 0.0, 0.3333, 0.4323], ["C", 1.0, 0.5, 0.4187], ["C", 0.1667, 0.8333, 0.4187], ["C", 0.0, 0.0, 0.4187], ["C", 0.1667, 0.3333, 0.4187], ["C", 0.3333, 0.6667, 0.4187], ["C", 0.3333, 0.1667, 0.4187], ["C", 0.5, 0.5, 0.4187], ["C", 0.6667, 0.8333, 0.4187], ["C", 0.5, 1.0, 0.4187], ["C", 0.6667, 0.3333, 0.4187], ["C", 0.8333, 0.6667, 0.4187], ["C", 0.8333, 0.1667, 0.4187], ["Si", 1.0, 0.5, 0.3775], ["Si", 0.1667, 0.8333, 0.3775], ["Si", 0.0, 0.0, 0.3775], ["Si", 0.1667, 0.3333, 0.3775], ["Si", 0.3333, 0.6667, 0.3775], ["Si", 0.3333, 0.1667, 0.3775], ["Si", 0.5, 0.5, 0.3775], ["Si", 0.6667, 0.8333, 0.3775], ["Si", 0.5, 1.0, 0.3775], ["Si", 0.6667, 0.3333, 0.3775], ["Si", 0.8333, 0.6667, 0.3775], ["Si", 0.8333, 0.1667, 0.3775], ["C", 0.1667, 0.6667, 0.3638], ["C", 0.3333, 0.0, 0.3638], ["C", 0.1667, 0.1667, 0.3638], ["C", 0.3333, 0.5, 0.3638], ["C", 0.5, 0.8333, 0.3638], ["C", 0.5, 0.3333, 0.3638], ["C", 0.6667, 0.6667, 0.3638], ["C", 0.8333, 0.0, 0.3638], ["C", 0.6667, 0.1667, 0.3638], ["C", 0.8333, 0.5, 0.3638], ["C", 0.0, 0.8333, 0.3638], ["C", 0.0, 0.3333, 0.3638], ["H", 0.1667, 0.6667, 0.3405], ["H", 0.3333, 0.0, 0.3405], ["H", 0.1667, 0.1667, 0.3405], ["H", 0.3333, 0.5, 0.3405], ["H", 0.5, 0.8333, 0.3405], ["H", 0.5, 0.3333, 0.3405], ["H", 0.6667, 0.6667, 0.3405], ["H", 0.8333, 0.0, 0.3405], ["H", 0.6667, 0.1667, 0.3405], ["H", 0.8333, 0.5, 0.3405], ["H", 0.0, 0.8333, 0.3405], ["H", 0.0, 0.3333, 0.3405], ["Si", 0.0036, 0.4987, 0.9993], ["Si", 0.1679, 0.8338, 0.0], ["Si", 0.0048, 0.002, 0.9992], ["Si", 0.1727, 0.3348, 0.9989], ["Si", 0.3373, 0.6694, 0.9983], ["Si", 0.336, 0.163, 0.9999], ["Si", 0.5015, 0.4989, 0.999], ["Si", 0.6735, 0.8395, 0.9997], ["Si", 0.5027, 0.0025, 0.999], ["Si", 0.6699, 0.3383, 0.0003], ["Si", 0.8353, 0.6694, 0.9986], ["Si", 0.8358, 0.1665, 0.9988], ["C", 0.1688, 0.6659, 0.0133], ["C", 0.3343, 0.9972, 0.0141], ["C", 0.1699, 0.1671, 0.0136], ["C", 0.336, 0.5017, 0.0133], ["C", 0.5026, 0.8348, 0.0131], ["C", 0.4996, 0.3329, 0.0138], ["C", 0.6669, 0.6666, 0.0128], ["C", 0.8371, 0.0017, 0.014], ["C", 0.6686, 0.1677, 0.0134], ["C", 0.8375, 0.5026, 0.0136], ["C", 0.0008, 0.8332, 0.0137], ["C", 0.0026, 0.3318, 0.013], ["Si", 0.1676, 0.6669, 0.0543], ["Si", 0.3339, 0.9998, 0.0547], ["Si", 0.1676, 0.1673, 0.0544], ["Si", 0.3343, 0.5009, 0.0542], ["Si", 0.5007, 0.8339, 0.0542], ["Si", 0.4999, 0.3338, 0.0546], ["Si", 0.6669, 0.6669, 0.0542], ["Si", 0.8345, 0.0009, 0.0546], ["Si", 0.6674, 0.1671, 0.0543], ["Si", 0.835, 0.5014, 0.0544], ["Si", 0.0004, 0.8336, 0.0545], ["Si", 0.0008, 0.3333, 0.0542], ["C", 0.1667, 0.5, 0.0684], ["C", 0.3333, 0.8333, 0.0684], ["C", 0.1667, 1.0, 0.0684], ["C", 0.3333, 0.3333, 0.0684], ["C", 0.5, 0.6667, 0.0684], ["C", 0.5, 0.1667, 0.0684], ["C", 0.6667, 0.5, 0.0684], ["C", 0.8333, 0.8333, 0.0684], ["C", 0.6667, 1.0, 0.0684], ["C", 0.8333, 0.3333, 0.0684], ["C", 0.0, 0.6667, 0.0684], ["C", 0.0, 0.1667, 0.0684], ["Si", 0.1667, 0.5, 0.1097], ["Si", 0.3333, 0.8333, 0.1097], ["Si", 0.1667, 1.0, 0.1097], ["Si", 0.3333, 0.3333, 0.1097], ["Si", 0.5, 0.6667, 0.1097], ["Si", 0.5, 0.1667, 0.1097], ["Si", 0.6667, 0.5, 0.1097], ["Si", 0.8333, 0.8333, 0.1097], ["Si", 0.6667, 1.0, 0.1097], ["Si", 0.8333, 0.3333, 0.1097], ["Si", 0.0, 0.6667, 0.1097], ["Si", 0.0, 0.1667, 0.1097], ["C", 0.1667, 0.6667, 0.1234], ["C", 0.3333, 0.0, 0.1234], ["C", 0.1667, 0.1667, 0.1234], ["C", 0.3333, 0.5, 0.1234], ["C", 0.5, 0.8333, 0.1234], ["C", 0.5, 0.3333, 0.1234], ["C", 0.6667, 0.6667, 0.1234], ["C", 0.8333, 0.0, 0.1234], ["C", 0.6667, 0.1667, 0.1234], ["C", 0.8333, 0.5, 0.1234], ["C", 0.0, 0.8333, 0.1234], ["C", 0.0, 0.3333, 0.1234], ["Si", 0.1667, 0.6667, 0.1645], ["Si", 0.3333, 0.0, 0.1645], ["Si", 0.1667, 0.1667, 0.1645], ["Si", 0.3333, 0.5, 0.1645], ["Si", 0.5, 0.8333, 0.1645], ["Si", 0.5, 0.3333, 0.1645], ["Si", 0.6667, 0.6667, 0.1645], ["Si", 0.8333, 0.0, 0.1645], ["Si", 0.6667, 0.1667, 0.1645], ["Si", 0.8333, 0.5, 0.1645], ["Si", 0.0, 0.8333, 0.1645], ["Si", 0.0, 0.3333, 0.1645], ["C", 1.0, 0.5, 0.1781], ["C", 0.1667, 0.8333, 0.1781], ["C", 0.0, 0.0, 0.1781], ["C", 0.1667, 0.3333, 0.1781], ["C", 0.3333, 0.6667, 0.1781], ["C", 0.3333, 0.1667, 0.1781], ["C", 0.5, 0.5, 0.1781], ["C", 0.6667, 0.8333, 0.1781], ["C", 0.5, 1.0, 0.1781], ["C", 0.6667, 0.3333, 0.1781], ["C", 0.8333, 0.6667, 0.1781], ["C", 0.8333, 0.1667, 0.1781], ["Si", 1.0, 0.5, 0.2193], ["Si", 0.1667, 0.8333, 0.2193], ["Si", 0.0, 0.0, 0.2193], ["Si", 0.1667, 0.3333, 0.2193], ["Si", 0.3333, 0.6667, 0.2193], ["Si", 0.3333, 0.1667, 0.2193], ["Si", 0.5, 0.5, 0.2193], ["Si", 0.6667, 0.8333, 0.2193], ["Si", 0.5, 1.0, 0.2193], ["Si", 0.6667, 0.3333, 0.2193], ["Si", 0.8333, 0.6667, 0.2193], ["Si", 0.8333, 0.1667, 0.2193], ["C", 0.1667, 0.6667, 0.2331], ["C", 0.3333, 0.0, 0.2331], ["C", 0.1667, 0.1667, 0.2331], ["C", 0.3333, 0.5, 0.2331], ["C", 0.5, 0.8333, 0.2331], ["C", 0.5, 0.3333, 0.2331], ["C", 0.6667, 0.6667, 0.2331], ["C", 0.8333, 0.0, 0.2331], ["C", 0.6667, 0.1667, 0.2331], ["C", 0.8333, 0.5, 0.2331], ["C", 0.0, 0.8333, 0.2331], ["C", 0.0, 0.3333, 0.2331], ["H", 0.1667, 0.6667, 0.2564], ["H", 0.3333, 0.0, 0.2564], ["H", 0.1667, 0.1667, 0.2564], ["H", 0.3333, 0.5, 0.2564], ["H", 0.5, 0.8333, 0.2564], ["H", 0.5, 0.3333, 0.2564], ["H", 0.6667, 0.6667, 0.2564], ["H", 0.8333, 0.0, 0.2564], ["H", 0.6667, 0.1667, 0.2564], ["H", 0.8333, 0.5, 0.2564], ["H", 0.0, 0.8333, 0.2564], ["H", 0.0, 0.3333, 0.2564], ["In", 0.0932, 0.2721, 0.8439], ["O", 0.8491, 0.6609, 0.6312], ["O", 0.9928, 0.6301, 0.8498], ["O", 0.1673, 0.8364, 0.633], ["O", 0.5238, 0.9727, 0.9037], ["In", 0.5285, 0.6901, 0.732], ["In", 0.8771, 0.2504, 0.7964], ["O", 0.1623, 0.8284, 0.9646], ["O", 0.59, 0.3502, 0.8037], ["O", 0.3576, 0.485, 0.7462], ["O", 0.7, 0.3541, 0.8581], ["O", 0.9879, 0.9065, 0.8801], ["In", 0.1438, 0.8155, 0.8734], ["O", 0.0962, 0.2994, 0.7953], ["O", 0.5663, 0.9079, 0.7276], ["La", 0.6871, 0.2198, 0.9318], ["La", 0.3346, 0.2242, 0.7244], ["O", 0.1734, 0.6771, 0.7376], ["O", 0.1427, 0.4664, 0.6886], ["O", 0.1632, 0.0359, 0.6904], ["O", 0.2821, 0.0079, 0.8978], ["O", 0.3454, 0.596, 0.8157], ["La", 0.8907, 0.0233, 0.9273], ["La", 0.5919, 0.9426, 0.6694], ["O", 0.9786, 0.4923, 0.7986], ["In", 0.8078, 0.3254, 0.6601], ["O", 0.3548, 0.3592, 0.6842], ["O", 0.6583, 0.3251, 0.631], ["O", 0.6847, 0.851, 0.9643], ["O", 0.3237, 0.6671, 0.6342], ["O", 0.7948, 0.2553, 0.7558], ["In", 0.9, 0.3928, 0.8729], ["In", 0.5938, 0.2265, 0.7694], ["In", 0.7968, 0.8005, 0.7781], ["O", 0.7394, 0.7252, 0.7322], ["In", 0.815, 0.847, 0.8507], ["O", 0.3302, 0.8497, 0.6848], ["In", 0.1676, 0.6105, 0.8296], ["O", 0.9497, 0.712, 0.7015], ["O", 0.8286, 0.165, 0.6337], ["In", 0.3318, 0.9115, 0.9333], ["O", 0.8299, 0.6142, 0.7752], ["In", 0.9862, 0.9109, 0.7169], ["O", 0.3385, 0.1458, 0.965], ["O", 0.2322, 0.7931, 0.7973], ["In", 0.0518, 0.6983, 0.7712], ["O", 0.8329, 0.6736, 0.9634], ["O", 0.8461, 0.4967, 0.9092], ["In", 0.5163, 0.3391, 0.6611], ["In", 0.0604, 0.0962, 0.7798], ["In", 0.7979, 0.0781, 0.7298], ["O", 0.5029, 0.0078, 0.9636], ["In", 0.3069, 0.015, 0.798], ["O", 0.6836, 0.7803, 0.9026], ["In", 0.3372, 0.5189, 0.6618], ["O", 0.2765, 0.0363, 0.8421], ["O", 0.8353, 0.0234, 0.771], ["O", 0.0087, 0.4948, 0.9637], ["O", 0.3395, 0.1797, 0.6322], ["O", 0.8302, 0.1592, 0.9635], ["In", 0.1849, 0.1157, 0.8753], ["O", 0.187, 0.3403, 0.9636], ["In", 0.7941, 0.5102, 0.8202], ["La", 0.6613, 0.5269, 0.8899], ["In", 0.3571, 0.8801, 0.7287], ["O", 0.6655, 0.8344, 0.633], ["In", 0.7648, 0.5414, 0.7269], ["O", 0.0495, 0.9023, 0.7595], ["La", 0.1002, 0.6572, 0.6709], ["O", 0.4963, 0.4942, 0.9627], ["O", 0.8971, 0.2512, 0.9062], ["O", 0.4961, 0.3061, 0.9053], ["La", 0.7504, 0.7192, 0.6662], ["O", 0.5725, 0.3772, 0.7428], ["O", 0.475, 0.1604, 0.6873], ["O", 0.3944, 0.5818, 0.9053], ["O", 0.1757, 0.3433, 0.6328], ["O", 0.1626, 0.7115, 0.9121], ["O", 0.8725, 0.2225, 0.84], ["O", 0.514, 0.5093, 0.634], ["La", 0.1453, 0.4524, 0.923], ["O", 0.9928, 0.9977, 0.6334], ["La", 0.1246, 0.4273, 0.7377], ["O", 0.9835, 0.4844, 0.6335], ["In", 0.3067, 0.0109, 0.6604], ["O", 0.4883, 0.0043, 0.6325], ["O", 0.0633, 0.177, 0.7314], ["In", 0.9829, 0.6499, 0.9403], ["O", 0.3362, 0.8033, 0.8548], ["O", 0.6331, 0.8738, 0.8455], ["O", 0.2862, 0.1926, 0.7831], ["O", 0.6994, 0.6234, 0.8401], ["O", 0.516, 0.6863, 0.6862], ["In", 0.5296, 0.6845, 0.9408], ["In", 0.4891, 0.823, 0.8099], ["O", 0.5738, 0.7256, 0.7798], ["La", 0.0381, 0.1698, 0.6686], ["O", 0.9376, 0.9191, 0.8125], ["In", 0.3463, 0.2942, 0.9371], ["O", 0.8371, 0.9516, 0.6941], ["O", 0.1205, 0.4608, 0.8652], ["O", 0.7415, 0.4595, 0.6837], ["O", 0.162, 0.2247, 0.9114], ["O", 0.8143, 0.1888, 0.6911], ["O", 0.6701, 0.3502, 0.9658], ["In", 0.4919, 0.7805, 0.8813], ["O", 0.0059, 0.0036, 0.9644], ["La", 0.5052, 0.0998, 0.8606], ["La", 0.433, 0.4541, 0.7941], ["O", 0.3438, 0.6734, 0.9626], ["O", 0.5241, 0.0406, 0.8062], ["O", 0.3942, 0.0532, 0.753]]}, "definitions": "The barrier for holes is the channel's valence edge less the insulator's, and that for electrons is the insulator's conduction edge less the channel's. By our own rule, the glass's valence edge passes over one filled level for every 20 anions, which in oxides usually puts it 0.2 to 0.7 eV under the highest, and with nitrogen can put it further. Its conduction edge passes over up to as many empty levels that are spread over fewer than ten atoms.", "run_times": ["r²SCAN and HSE06 on the channel's crystal (8 atoms): 8 s on 16 vCPUs (Intel Xeon).", "melt, quench and vibrations of the glass with PET-MAD, 6 runs (110 atoms): 1,729 to 2,575 s each on 4 vCPUs (AMD EPYC).", "r²SCAN relaxation of the glass in the DFT code, 6 runs (110 atoms): 214 to 796 s each on 16 vCPUs (AMD EPYC, Intel Xeon).", "levels of the glass in the DFT code, once with HSE06 and twice with dielectric-dependent PBE0, 6 runs (110 atoms): 312 to 891 s each on 16 vCPUs (AMD EPYC, Intel Xeon).", "melt and quench of the insulator on the channel with PET-MAD, 10 runs (280 atoms): 978 to 2,287 s each on 16 vCPUs (AMD EPYC).", "r²SCAN relaxation of the stack in the DFT code, 10 runs (376 atoms): 266 to 1,070 s each on 16 vCPUs (AMD EPYC, Intel Xeon)."]}